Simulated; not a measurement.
{"formula": "HfAu6Zn6", "space_group": "P6/mmm", "property": "electric field gradients and quadrupole couplings", "method": {"name": "r²SCAN", "program": "dft", "known_error": "These runs use's own PAW data, which differ from the ground state's."}, "notes": ["The gradients are for atoms at rest. Vzz is the tensor's principal value of largest size. A coupling is the size of eQVzz/h, for the isotope's tabulated quadrupole moment Q (Stone, IAEA, INDC(NDS)-0833, 2021). A site's number counts its element's sites in the structure's order.", "Spin–orbit coupling is left out, which can move the gradients at and beside Hf and Au. In our tests it moved some heavy elements' by next to nothing, and Bi's in Bi₂Se₃ by over half."], "caution": "Some of these results are doubtful; see the notes after them.", "structure": {"cell": {"a": 5.178, "c": 8.999}, "sites": [["Hf", "1a", 0, 0, 0], ["Au", "2c", "1/3", "2/3", 0], ["Au", "2d", "1/3", "2/3", 0.5], ["Au", "2e", 0, 0, 0.3314], ["Zn", "6i", 0.5, 0, 0.2507]], "relaxed_in": "r²SCAN", "starting_structure": "a calculated one from the Alexandria database"}, "values": {"sites": {"Hf": {"Vzz_1e21_V_per_m2": 7.09, "asymmetry": 0.0, "isotope": "177Hf", "quadrupole_coupling_size_MHz": 578, "highest_NQR_line_MHz": 124}, "Au1": {"Vzz_1e21_V_per_m2": -7.74, "asymmetry": 0.0, "Vzz_axis": "along c", "isotope": "197Au", "quadrupole_coupling_size_MHz": 102, "highest_NQR_line_MHz": 51.2}, "Au2": {"Vzz_1e21_V_per_m2": -13.0, "asymmetry": 0.0, "Vzz_axis": "along c", "isotope": "197Au", "quadrupole_coupling_size_MHz": 172, "highest_NQR_line_MHz": 86.1}, "Au3": {"Vzz_1e21_V_per_m2": 4.4, "asymmetry": 0.0, "Vzz_axis": "along c (towards a neighbouring Hf)", "isotope": "197Au", "quadrupole_coupling_size_MHz": 58.2, "highest_NQR_line_MHz": 29.1}, "Zn": {"Vzz_1e21_V_per_m2": 2.03, "asymmetry": 0.34, "isotope": "67Zn", "quadrupole_coupling_size_MHz": 5.99, "highest_NQR_line_MHz": 1.76}}}, "ground_state": {"method": "r²SCAN", "program": "dft", "energy_above_hull_meV_per_atom": 19, "magnetic_order": "none"}, "notes_on_the_results": {"notes": ["By Löwdin's projections in the DFT code, Au1's d orbitals hold 9.65 electrons, and dxy + dx²−y² − (dxz + dyz)/2 − dz² is −0.06, with z along the axis of Vzz; Au2's d orbitals hold 9.79 electrons, and dxy + dx²−y² − (dxz + dyz)/2 − dz² is +0.05, with z along the axis of Vzz; Au3's d orbitals hold 9.75 electrons, and dxy + dx²−y² − (dxz + dyz)/2 − dz² is +0.02, with z along the axis of Vzz. These counts move charge from anions to cations, so they compare only between sites with like neighbours, and to about 0.03 electron. A positive imbalance makes Vzz more positive, but uneven p orbitals, which aren't counted, often outweigh it.", "The gradient at Au1, Au2 and Au3 is less sure than the known error says. Those of linear gold(I) were 11 to 38% too small, and those of square-planar gold(III) up to 1.9 mm/s off, most of all where the measured one is near zero.", "At Hf and Zn, a coarser mesh of k-points may change the gradient by up to a quarter, or by 0.04 × 10²¹ V/m² where it is small."]}, "run_times": {"this_property": ["r²SCAN single point with electric field gradients (13 atoms, 1,008 k-points): 30 s on 4 vCPUs (Intel Xeon).", "r²SCAN single point with electric field gradients on a coarser k-mesh as a check (13 atoms, 600 k-points): 32 s on 4 vCPUs (Intel Xeon).", "r²SCAN single point (13 atoms, 600 k-points): 42 s on 4 vCPUs (AMD EPYC).", "Together these used 6.9 vCPU-minutes."]}}